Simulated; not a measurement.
{"material": "Nb(110) on TaN-ended Ta₂N(10−11) (ε-Fe₂N structure)", "family": "metal films on conducting carbides and nitrides", "design": {"metal": "Nb(110)", "substrate": "Ta2N(10-11):TaN"}, "interface": "Nb(110) on TaN-ended Ta₂N(10−11) (ε-Fe₂N structure)", "metal_structure": "bcc", "model": "A clean film on a clean face, at 0 K. It is strained to a common cell with at least six of its atoms to a layer, and never to a smaller one or a multiple of that, even where the two lattices match, so it usually meets the face at many different sites. The work of adhesion is the work to part them, or twice the metal's surface energy if that is less. The contact angle follows from it by the Young–Dupré equation.", "method": "r²SCAN+rVV10 with PAW at 450 eV, in the DFT code. The learned potential PET-MAD searched for the face's reconstruction and the film's placing, and DFT relaxed the lowest that it found, with the ceramic's lower half held and the film's outer layers rigid. There is no dipole correction. Each material's crystal and surface energy, and an insulator's band edges, were calculated once beforehand, and aren't among this design's timed runs.", "check_against_measurements": {"summary": "The work of adhesion was compared with published wetting, mostly read at second hand (Samsonov 1980, Xiao 1996, Nicholas 1998, Frage 2002, and others). Nearly all is of liquid drops, whose works were divided by 0.78, the median ratio of the liquids' measured tensions to the calculated surface energies. Only six pairs on these crystals were scored, too few for a verdict. Changes between Ag, Cu, Co and Ni on TiN were 0.89 J/m² off, against 1.68 for predicting none. The one change of substrate was 2.7 J/m² off, against a single doubtful angle for Co on ZrN, so the least change is supported only for a change of metal. On TiN and TiC, Ag, Cu, Co and Sn came out 0.5 to 1.2 J/m² too high. Pairs that reacted in the laboratory or were disputed were left out, though some are allowed here, such as Co on TiC. The angle was not scored, and the height is unchecked. Those six are all on the rock salt structure. Two that were found later, Cu on Mo₂C and Ag on Ti₂SnC, were missed by 0.1 and 0.2 J/m². The second was calculated to wet fully, so its value is just twice silver's surface energy. The other structures are unchecked, as are films of Sb, Bi and compounds.", "properties": {"work of adhesion": {"bar": "missed, with an error in a change of 1.30 J/m² where at most 0.45 was allowed, on 4 independent changes where 8 were needed", "least_change_taken_as_resolved": "1.5 J/m²"}}}, "warnings": ["This face's ending names its highest atoms, or an ionic crystal's highest cation, which needn't make up its whole outer plane."], "caution": "Some of these results are doubtful; see the notes after them.", "work_of_adhesion_J_per_m2": 3.59, "work_to_part_J_per_m2": 3.59, "work_to_part_before_sides_relax_J_per_m2": 5.13, "work_to_part_by_PET_MAD_J_per_m2": 3.11, "given_back_as_sides_relax_J_per_m2": {"film": 1.28, "ceramic": 0.26}, "contact_angle_degrees": 63, "metal_surface_energy_J_per_m2": 2.48, "ceramic_surface_energy_mean_of_both_faces_J_per_m2": 3.28, "first_layer_above_highest_ceramic_atom_angstrom": 1.79, "first_layer_to_nearest_ceramic_atom": {"Nb–Ta": {"least_angstrom": 2.56, "mean_angstrom": 2.88, "film_atoms": 14, "film_atoms_near_the_least": 6, "near_means_within_angstrom": 0.35}, "Nb–N": {"least_angstrom": 2.17, "mean_angstrom": 2.68, "film_atoms": 14, "film_atoms_near_the_least": 9, "near_means_within_angstrom": 0.35}}, "in_the_top_angstrom_of_a_cell_of_the_bare_face": "2 N and 2 Ta", "area_angstrom2": 106.4, "film_principal_strains": [0.0086, -0.0191], "angle_as_laid_between_film_shortest_in_plane_bond_and_face_shortest_repeat_degrees": 20.0, "k_mesh": [4, 2, 1], "crystals": ["Ta₂N is indexed in P-31m, with a = 5.279 Å, c = 4.921 Å, as DFT relaxed it. It started from the Materials Project's entry mp-1079438, which PET-MAD relaxed first."], "structure_relaxed_by_PET_MAD": {"cell_angstrom": [[-5.286, 4.913, 0.0], [-11.078, -9.826, 0.0], [0.0, 0.0, 29.183]], "elements": ["Ta", "Ta", "Ta", "Ta", "Ta", "Ta", "Ta", "Ta", "Ta", "N", "N", "N", "Ta", "Ta", "Ta", "N", "N", "N", "Ta", "Ta", "Ta", "N", "N", "N", "Ta", "Ta", "Ta", "Ta", "Ta", "Ta", "Ta", "Ta", "Ta", "Ta", "Ta", "Ta", "N", "N", "N", "Ta", "Ta", "Ta", "N", "N", "N", "Ta", "Ta", "Ta", "N", "N", "N", "Ta", "Ta", "Ta", "Ta", "Ta", "Ta", "Ta", "Ta", "Ta", "Ta", "Ta", "Ta", "N", "N", "N", "Ta", "Ta", "Ta", "N", "N", "N", "Ta", "Ta", "Ta", "N", "N", "N", "Ta", "Ta", "Ta", "Nb", "Nb", "Nb", "Nb", "Nb", "Nb", "Nb", "Nb", "Nb", "Nb", "Nb", "Nb", "Nb", "Nb", "Nb", "Nb", "Nb", "Nb", "Nb", "Nb", "Nb", "Nb", "Nb", "Nb", "Nb", "Nb", "Nb", "Nb", "Nb", "Nb", "Nb", "Nb", "Nb", "Nb", "Nb", "Nb", "Nb", "Nb", "Nb", "Nb", "Nb", "Nb", "Nb", "Nb", "Nb", "Nb", "Nb", "Nb", "Nb", "Nb", "Nb", "Nb", "Nb", "Nb", "Nb", "Nb"], "positions_angstrom": [[-9.356, -3.283, 5.5], [-11.287, -8.196, 5.5], [-7.426, 1.63, 5.5], [-11.977, -2.789, 5.998], [-2.83, 2.124, 5.998], [-4.76, -2.789, 5.998], [-9.0, -5.879, 6.497], [-5.138, 3.947, 6.497], [-7.069, -0.966, 6.497], [-6.941, -5.761, 6.634], [-14.158, -5.761, 6.634], [-5.01, -0.848, 6.634], [-10.133, -0.786, 6.986], [-12.064, -5.699, 6.986], [-2.916, -0.786, 6.986], [-8.636, -2.254, 7.172], [-10.567, -7.167, 7.172], [-6.705, 2.659, 7.172], [-14.401, -3.817, 7.468], [-5.253, 1.096, 7.468], [-7.184, -3.817, 7.468], [-12.257, -3.701, 7.834], [-3.11, 1.212, 7.834], [-5.041, -3.701, 7.834], [-10.11, -3.59, 8.128], [-12.04, -8.503, 8.128], [-8.179, 1.324, 8.128], [-12.45, -1.741, 8.697], [-14.381, -6.654, 8.697], [-5.233, -1.741, 8.697], [-8.184, -1.52, 9.16], [-10.115, -6.433, 9.16], [-6.253, 3.393, 9.16], [-12.456, -4.559, 9.782], [-3.309, 0.354, 9.782], [-5.24, -4.559, 9.782], [-10.319, -4.453, 10.05], [-1.171, 0.46, 10.05], [-8.388, 0.46, 10.05], [-15.395, -4.352, 10.325], [-6.243, 0.572, 10.335], [-8.177, -4.352, 10.321], [-6.686, -5.863, 10.636], [-13.92, -5.866, 10.642], [-4.759, -0.946, 10.631], [-10.509, -2.484, 10.941], [-12.449, -7.382, 10.934], [-3.293, -2.48, 10.926], [-8.379, -2.397, 11.175], [-10.323, -7.302, 11.177], [-6.46, 2.539, 11.178], [-8.192, -7.191, 11.381], [-4.337, 2.628, 11.445], [-6.247, -2.283, 11.384], [-8.543, -0.428, 12.001], [-10.477, -5.328, 12.015], [-1.34, -0.4, 12.013], [-6.308, -5.115, 12.608], [-13.565, -5.088, 12.606], [-4.341, -0.205, 12.596], [-8.514, -3.285, 13.184], [-10.473, -8.148, 13.196], [-6.643, 1.668, 13.189], [-13.635, -3.11, 13.327], [-4.53, 1.743, 13.486], [-6.389, -3.14, 13.328], [-11.539, -3.118, 13.642], [-2.41, 1.857, 13.67], [-4.311, -3.141, 13.679], [-9.982, -4.574, 14.01], [-0.881, 0.392, 13.986], [-8.065, 0.278, 13.968], [-8.532, -6.128, 14.235], [-4.728, 3.748, 14.244], [-6.552, -1.237, 14.206], [-11.718, -1.194, 14.581], [-13.723, -6.028, 14.568], [-4.46, -1.201, 14.559], [-9.61, -1.048, 14.668], [-11.599, -5.849, 14.66], [-2.391, -0.933, 14.688], [-7.576, 0.944, 15.999], [-9.643, 2.6, 16.497], [-9.497, -0.605, 17.193], [-12.41, 3.0, 16.752], [-12.072, 0.24, 16.309], [-11.931, -2.508, 16.503], [-14.803, 1.089, 16.102], [-14.714, -1.792, 16.752], [-14.447, -4.536, 16.432], [-17.196, -0.504, 17.162], [-16.96, -3.736, 16.072], [-17.174, -6.622, 16.722], [-19.327, -2.354, 16.493], [-10.038, 5.65, 15.528], [-5.091, 1.621, 18.747], [-7.847, 2.731, 18.943], [-7.86, 0.015, 19.118], [-10.527, 3.852, 18.925], [-10.711, 1.152, 18.993], [-10.763, -1.808, 19.06], [-13.363, 2.049, 18.972], [-13.306, -0.747, 18.926], [-13.4, -3.554, 19.014], [-15.904, 0.286, 19.089], [-16.09, -2.648, 18.98], [-16.055, -5.389, 18.907], [-18.746, -1.556, 19.124], [-18.812, -4.475, 18.62], [-6.537, 0.801, 21.353], [-9.216, 1.854, 21.353], [-9.288, -0.953, 21.353], [-11.895, 2.907, 21.353], [-11.967, 0.1, 21.353], [-12.04, -2.708, 21.353], [-14.646, 1.152, 21.353], [-14.719, -1.655, 21.353], [-14.791, -4.463, 21.353], [-17.398, -0.602, 21.353], [-17.47, -3.41, 21.353], [-17.543, -6.217, 21.353], [-20.149, -2.357, 21.353], [-9.144, 4.662, 21.353], [-5.161, 1.679, 23.684], [-7.84, 2.732, 23.684], [-7.913, -0.076, 23.684], [-10.519, 3.784, 23.684], [-10.592, 0.977, 23.684], [-10.664, -1.831, 23.684], [-13.271, 2.03, 23.684], [-13.343, -0.778, 23.684], [-13.416, -3.585, 23.684], [-16.022, 0.275, 23.684], [-16.095, -2.532, 23.684], [-16.167, -5.34, 23.684], [-18.774, -1.48, 23.684], [-18.846, -4.287, 23.684]]}, "structure_relaxed_by_DFT": {"cell_angstrom": [[-5.286, 4.913, 0.0], [-11.078, -9.826, 0.0], [0.0, 0.0, 29.183]], "elements": ["Ta", "Ta", "Ta", "Ta", "Ta", "Ta", "Ta", "Ta", "Ta", "N", "N", "N", "Ta", "Ta", "Ta", "N", "N", "N", "Ta", "Ta", "Ta", "N", "N", "N", "Ta", "Ta", "Ta", "Ta", "Ta", "Ta", "Ta", "Ta", "Ta", "Ta", "Ta", "Ta", "N", "N", "N", "Ta", "Ta", "Ta", "N", "N", "N", "Ta", "Ta", "Ta", "N", "N", "N", "Ta", "Ta", "Ta", "Ta", "Ta", "Ta", "Ta", "Ta", "Ta", "Ta", "Ta", "Ta", "N", "N", "N", "Ta", "Ta", "Ta", "N", "N", "N", "Ta", "Ta", "Ta", "N", "N", "N", "Ta", "Ta", "Ta", "Nb", "Nb", "Nb", "Nb", "Nb", "Nb", "Nb", "Nb", "Nb", "Nb", "Nb", "Nb", "Nb", "Nb", "Nb", "Nb", "Nb", "Nb", "Nb", "Nb", "Nb", "Nb", "Nb", "Nb", "Nb", "Nb", "Nb", "Nb", "Nb", "Nb", "Nb", "Nb", "Nb", "Nb", "Nb", "Nb", "Nb", "Nb", "Nb", "Nb", "Nb", "Nb", "Nb", "Nb", "Nb", "Nb", "Nb", "Nb", "Nb", "Nb", "Nb", "Nb", "Nb", "Nb", "Nb", "Nb"], "positions_angstrom": [[-9.356, -3.283, 5.5], [-11.287, -8.196, 5.5], [-7.426, 1.63, 5.5], [-11.977, -2.789, 5.998], [-2.83, 2.124, 5.998], [-4.76, -2.789, 5.998], [-9.0, -5.879, 6.497], [-5.138, 3.947, 6.497], [-7.069, -0.966, 6.497], [-6.941, -5.761, 6.634], [-14.158, -5.761, 6.634], [-5.01, -0.848, 6.634], [-10.133, -0.786, 6.986], [-12.064, -5.699, 6.986], [-2.916, -0.786, 6.986], [-8.636, -2.254, 7.172], [-10.567, -7.167, 7.172], [-6.705, 2.659, 7.172], [-14.401, -3.817, 7.468], [-5.253, 1.096, 7.468], [-7.184, -3.817, 7.468], [-12.257, -3.701, 7.834], [-3.11, 1.212, 7.834], [-5.041, -3.701, 7.834], [-10.11, -3.59, 8.128], [-12.04, -8.503, 8.128], [-8.179, 1.324, 8.128], [-12.45, -1.741, 8.697], [-14.381, -6.654, 8.697], [-5.233, -1.741, 8.697], [-8.184, -1.52, 9.16], [-10.115, -6.433, 9.16], [-6.253, 3.393, 9.16], [-12.456, -4.559, 9.782], [-3.309, 0.354, 9.782], [-5.24, -4.559, 9.782], [-10.319, -4.453, 10.05], [-1.171, 0.46, 10.05], [-8.388, 0.46, 10.05], [-15.398, -4.351, 10.314], [-6.243, 0.565, 10.313], [-8.176, -4.355, 10.305], [-6.695, -5.879, 10.613], [-13.922, -5.876, 10.624], [-4.768, -0.961, 10.606], [-10.515, -2.494, 10.939], [-12.456, -7.393, 10.947], [-3.293, -2.486, 10.92], [-8.384, -2.408, 11.156], [-10.327, -7.309, 11.166], [-6.458, 2.521, 11.17], [-8.196, -7.198, 11.379], [-4.336, 2.625, 11.427], [-6.251, -2.293, 11.369], [-8.566, -0.445, 11.977], [-10.506, -5.341, 12.001], [-1.363, -0.411, 11.995], [-6.329, -5.12, 12.578], [-13.588, -5.094, 12.591], [-4.351, -0.219, 12.563], [-8.527, -3.287, 13.163], [-10.491, -8.157, 13.189], [-6.647, 1.647, 13.157], [-13.656, -3.129, 13.323], [-4.548, 1.742, 13.448], [-6.41, -3.155, 13.309], [-11.555, -3.109, 13.614], [-2.436, 1.849, 13.656], [-4.322, -3.133, 13.618], [-10.01, -4.581, 13.974], [-0.919, 0.364, 13.948], [-8.082, 0.279, 13.929], [-8.53, -6.112, 14.174], [-4.734, 3.752, 14.197], [-6.579, -1.23, 14.146], [-11.743, -1.186, 14.573], [-13.741, -6.027, 14.579], [-4.491, -1.185, 14.527], [-9.653, -1.044, 14.61], [-11.632, -5.881, 14.613], [-2.413, -0.999, 14.636], [-7.607, 0.951, 15.94], [-9.766, 2.551, 16.418], [-9.527, -0.698, 17.146], [-12.46, 2.936, 16.67], [-12.142, 0.191, 16.324], [-12.018, -2.515, 16.459], [-14.844, 1.047, 16.056], [-14.789, -1.841, 16.652], [-14.492, -4.534, 16.422], [-17.241, -0.539, 17.156], [-17.036, -3.796, 16.011], [-17.182, -6.627, 16.693], [-19.409, -2.286, 16.491], [-10.057, 5.67, 15.487], [-5.157, 1.612, 18.701], [-7.909, 2.728, 18.876], [-7.906, 0.039, 19.036], [-10.584, 3.858, 18.833], [-10.728, 1.155, 18.919], [-10.831, -1.804, 18.99], [-13.389, 2.04, 18.876], [-13.381, -0.773, 18.884], [-13.456, -3.551, 18.936], [-15.936, 0.297, 19.01], [-16.169, -2.679, 18.894], [-16.138, -5.411, 18.862], [-18.826, -1.565, 19.089], [-18.85, -4.473, 18.578], [-6.59, 0.797, 21.244], [-9.269, 1.85, 21.244], [-9.342, -0.958, 21.244], [-11.948, 2.903, 21.244], [-12.021, 0.095, 21.244], [-12.093, -2.712, 21.244], [-14.7, 1.148, 21.244], [-14.772, -1.66, 21.244], [-14.844, -4.467, 21.244], [-17.451, -0.607, 21.244], [-17.524, -3.414, 21.244], [-17.596, -6.222, 21.244], [-20.203, -2.362, 21.244], [-9.197, 4.657, 21.244], [-5.214, 1.674, 23.574], [-7.894, 2.727, 23.574], [-7.966, -0.08, 23.574], [-10.573, 3.78, 23.574], [-10.645, 0.972, 23.574], [-10.717, -1.835, 23.574], [-13.324, 2.025, 23.574], [-13.396, -0.782, 23.574], [-13.469, -3.59, 23.574], [-16.076, 0.27, 23.574], [-16.148, -2.537, 23.574], [-16.22, -5.344, 23.574], [-18.827, -1.484, 23.574], [-18.899, -4.292, 23.574]]}, "notes_on_the_results": {"warnings": ["The first layer's atoms have moved sideways against one another by 0.6 Å in rms, so that layer has turned or rearranged under the rest of the film, and the results are for that structure. In PET-MAD this placing takes 3.11 J/m² to part, against a median of 2.98 for all 16."]}, "run_times": ["search of a film's placings with PET-MAD (137 atoms): 96 s on 16 vCPUs (AMD EPYC).", "r²SCAN+rVV10 relaxation of a slab, 6 runs (56 to 137 atoms): 40 to 889 s each on 16 vCPUs (AMD EPYC)."]}